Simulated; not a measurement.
{"formula": "Sc2Co12B7", "space_group": "P-6", "property": "altermagnetism and spin splitting", "method": {"name": "r²SCAN", "program": "dft", "known_error": "Its classing of a given order agreed with a second analysis for all 137 antiferromagnets in our tests, so it is as sure as the calculated order and structure."}, "notes": ["The remaining notes are on the crystal's structure and ground state.", "r²SCAN puts the magnetic metals Cr, Fe and Co too low in energy beside many of their compounds, so one that has been made can seem unstable, most of all where that element is among its competing phases.", "r²SCAN can give a metal moments that are too large, or that the real one lacks, and can choose the wrong order."], "caution": "The crystal's structure or ground state is in some doubt; see the notes after the results.", "values": {"is_altermagnet": false, "largest_spin_moment_within_a_sphere_μB": 0.92}, "structure": {"cell": {"a": 8.257, "c": 3.33}, "sites": [["Sc", "1a", 0, 0, 0], ["Sc", "1d", "1/3", "2/3", 0.5], ["Co", "3j", 0.0933, 0.3912, 0], ["Co", "3j", 0.3913, 0.217, 0], ["Co", "3k", 0.0576, 0.7696, 0.5], ["Co", "3k", 0.5478, 0.1213, 0.5], ["B", "1e", "2/3", "1/3", 0], ["B", "3j", 0.0789, 0.6319, 0], ["B", "3k", 0.2699, 0.0489, 0.5]], "relaxed_in": "r²SCAN", "starting_structure": "a calculated one from the Alexandria database"}, "ground_state": {"method": "r²SCAN", "program": "dft", "energy_above_hull_meV_per_atom": 84, "magnetic_order": "antiferromagnetic", "kind_of_order_is_decided_in_this_method": false}, "notes_on_the_results": {"notes": ["In the calculated order, spins are parallel out to 4.25 Å, and opposed in 2/3 of the Co4–Co4 pairs at 5.63 Å and in 2/3 at 6.54 Å. That leaves out the Co atoms with smaller moments. An element's sites are numbered as they come in the structure. The real crystal's pattern can be another.", "It isn't an altermagnet, since a translation takes one spin's atoms to the other's, which makes the two spins' bands the same at every k-point. None of the orders that were searched is one.", "The remaining notes are on the crystal's structure and ground state.", "The magnetic order is undecided, since the lowest states are too close to rank with confidence."]}}